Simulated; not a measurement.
{"series": "Capture at the levels of As_In in zinc-blende InP", "what_changes": "the charge", "about": "These values are gathered from the members' own records, and the series may have further members that aren't given here. A pair of members is compared in the methods that have both. The methods disagree on it if two put it in opposite orders, each by more than any stated margin, and it's otherwise too close to tell if one is within that margin. Signs are counted likewise. A percentage is null where the mean size is within the margin. Agreement between methods doesn't show that they're right.", "quantities": [{"quantity": "the level above the valence band, in eV", "methods_and_checks": ["DFT, in supercells of 120 to 224 sites, with the screened hybrid HSE06, r²SCAN with 1/ε∞ of exact exchange (DD-r²SCAN), the middle-range hybrid HISS and plain r²SCAN. Each has its own band edges and its own curves, along the line between the two charges' minima. A small v is a vacancy. HSE06's levels passed their lab check, missing 55 measured ones, mostly in Si, Ge and GaN, by 0.13 eV on average (10% of the gap), while HISS's and r²SCAN's failed it. HSE06's differences within a host missed by 0.14 eV, nearly their own mean size, its only three in oxides were about 0.4 eV too shallow, and no gate oxide or silicon nitride was checked."], "members": [{"member": "(+2/+1)", "HSE06": 0.63, "DD-r²SCAN": 0.59, "HISS": 0.85, "r²SCAN": 0.32}, {"member": "(+1/0)", "DD-r²SCAN": 0.92, "HISS": 1.13, "r²SCAN": 0.64}]}, {"quantity": "the mean of the two charges' relaxation energies, in eV", "methods_and_checks": ["DFT, in supercells of 120 to 224 sites, with the screened hybrid HSE06, r²SCAN with 1/ε∞ of exact exchange (DD-r²SCAN), the middle-range hybrid HISS and plain r²SCAN. Each has its own band edges and its own curves, along the line between the two charges' minima. A small v is a vacancy. These missed their lab check: 20 in HSE06, mostly in GaN, were too large by 0.17 eV on average (53% of their mean), as an offset and not a factor, though changes within a host were good to 28%."], "members": [{"member": "(+2/+1)", "HSE06": 0.26, "DD-r²SCAN": 0.27, "r²SCAN": 0.24}, {"member": "(+1/0)", "HSE06": 0.19, "DD-r²SCAN": 0.19, "HISS": 0.21, "r²SCAN": 0.17}]}, {"quantity": "the classical barrier to capturing an electron, in eV, where the level is in the gap and the curves give one under 2.5", "methods_and_checks": ["DFT, in supercells of 120 to 224 sites, with the screened hybrid HSE06, r²SCAN with 1/ε∞ of exact exchange (DD-r²SCAN), the middle-range hybrid HISS and plain r²SCAN. Each has its own band edges and its own curves, along the line between the two charges' minima. A small v is a vacancy. These missed their lab check: half of 16 in HSE06 were 0.12 to 2.3 eV where the measured activation energy is under 0.09, so a high one doesn't show that the real capture is slow."], "members": [{"member": "(+2/+1)", "note": "HSE06's, DD-r²SCAN's, HISS's and r²SCAN's rest on an extended curve."}, {"member": "(+1/0)", "note": "DD-r²SCAN's and HISS's rest on an extended curve.", "HSE06": 0.08, "r²SCAN": 0.07}]}, {"quantity": "the classical barrier to capturing a hole, in eV, where the level is in the gap and the curves give one under 2.5", "methods_and_checks": ["DFT, in supercells of 120 to 224 sites, with the screened hybrid HSE06, r²SCAN with 1/ε∞ of exact exchange (DD-r²SCAN), the middle-range hybrid HISS and plain r²SCAN. Each has its own band edges and its own curves, along the line between the two charges' minima. A small v is a vacancy. These missed their lab check: half of 16 in HSE06 were 0.12 to 2.3 eV where the measured activation energy is under 0.09, so a high one doesn't show that the real capture is slow."], "members": [{"member": "(+2/+1)", "r²SCAN": 0.01}, {"member": "(+1/0)"}]}]}